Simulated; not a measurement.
{"formula": "TiO2", "space_group": "I4_1/amd", "property": "point defect", "of": {"defect": "interstitial Ni"}, "method": {"name": "r²SCAN supercell at one k-point, searched from several starting structures in PBEsol, relaxed in VASP, given its energies by single points in our DFT code, corrected for its size, and set against HSE06's band edges, with VASP's changes of energy in a larger supercell of 144 atoms", "program": "VASP 6.6.1 for the supercells' structures, with our DFT code for their energies, our DFT code for the band edges and the permittivity, and pydefect 0.10.1 for the correction", "known_error": "Twenty-nine levels of Ti to Cu, nearly all in tetrahedral semiconductors, were 0.2 eV from measured ones on average, but both in gaps of over 3.5 eV were 0.8 too high; formation energies were 0.5 eV off for Schottky and Frenkel pairs, nearly all in halides, and a like calculation of neutral oxygen vacancies was 0.8 eV off; those tests had no larger supercell. All those tests but the oxygen vacancies' had VASP's energies for the supercells, and not our DFT code's. The cells weren't relaxed again in our DFT code, which would usually change the energies only slightly. A capture's relaxation and emission peak are more sensitive to that."}, "notes": ["Charges from +4 to 0 were calculated, in a supercell of 72 atoms whose images lie 9.6 Å apart. There, at one mean-value k-point, away from Γ, VASP relaxed 25 defect structures with PBEsol, and then, with r²SCAN, the best at each charge that the defect held. A relaxation stops, often at its first step in the second functional, once it is predicted to gain under 4 meV more in the first or 8 meV in the second, and that gain is counted. One that runs out of steps may have up to 50 meV left. The size correction (after Kumagai and Oba) uses a static permittivity of 27 to 57 by axis.", "The remaining notes are on the crystal's structure and ground state.", "The gap in r²SCAN is typically 20 to 30% too narrow, by our tests."], "caution": "Some of these results are doubtful; see the notes after them.", "structure": {"origin_choice": 2, "cell": {"a": 3.778, "c": 9.583}, "sites": [["Ti", "4a", 0, 0.75, 0.125], ["O", "8e", 0, 0.25, 0.0823]], "relaxed_in": "r²SCAN", "starting_structure": "a measured one from the Crystallography Open Database"}, "values": {"host_band_gap_eV": 3.64, "stable_charges": null, "transition_levels": [{"charges": "+4/+3", "above_valence_band_eV": 1.01, "below_conduction_band_eV": 2.63}, {"charges": "+3/+2", "above_valence_band_eV": 1.81, "below_conduction_band_eV": 1.83}, {"charges": "+2/+1", "above_valence_band_eV": null, "below_conduction_band_eV": null}, {"charges": "+1/0", "above_valence_band_eV": null, "below_conduction_band_eV": null}], "formation_energy_with_fermi_level_at_valence_band_top_eV": {"+4": -7.6, "+3": -6.59, "+2": -4.78, "+1": null, "0": null}, "formation_energy_with_fermi_level_in_mid_gap_eV": -1.14, "growth_for_these_energies": {"favours_the_defect": "most", "chemical_potentials_from_elements_at_0_K_eV": {"Ni": 0.0}, "in_equilibrium_with": ["elemental Ni"]}, "unpaired_electrons": {"+4": 2, "+3": 1, "+2": null, "+1": 1}, "capture_of_a_carrier": {"charge_before": 3, "captures": "electron", "zero_phonon_line_eV": 1.83, "relaxation_energy_eV": 0.7, "mean_phonon_energy_meV": 67, "huang_rhys_factor": 10.5, "classical_barrier_to_nonradiative_capture_eV": 0.45, "emission_peak_if_radiative_eV": 1.12, "emission_width_at_300_K_eV": 0.55}}, "ground_state": {"method": "r²SCAN", "program": "our DFT code", "energy_above_hull_meV_per_atom": 0, "magnetic_order": "none"}, "notes_on_the_results": {"notes": ["Aligned by the mean electrostatic potential, HSE06's valence-band top lies 0.63 eV below r²SCAN's, and its conduction-band bottom 0.49 eV above r²SCAN's, whose gap is 2.51 eV with the supercell's settings. Unless it is said below, a deep level stays put while those edges move, so its depth changes by that edge's shift.", "The formation energies and levels are from single points in our DFT code with r²SCAN, at the same k-point, on the structures that VASP relaxed: the perfect cell's and the defect's at charges of +4, +3, +2, +1 and 0, and also as the trapped electron distorts it. The elements' energies are our DFT code's too, as the chemical potentials are. The structures, the spins, the orbitals that decide which states count, the band masses, the changes in the larger supercell and the relaxation that follows a capture are VASP's. So are r²SCAN's own gap and band edges above.", "With r²SCAN, VASP also relaxed the states that are stable or nearly so in a larger supercell, of 144 atoms whose images lie 12.2 Å apart, and corrected them likewise. That changed their energies by +0.15 eV at +4, +0.07 eV at +3, +0.04 eV at +2 and +0.01 eV at +1. The results include those changes, while the structures, the relaxation that follows a capture and the energy of any state that wasn't run there are the first cell's. Counting from the valence-band top, the first cell alone gave (+4/+3) at 1.09 eV; (+3/+2) at 1.84 eV; (+2/+1) at 2.97 eV; (+1/0) not settled. Not all of that is settled.", "Not every state passed its checks in the larger supercell: at a charge of +1, not every run there finished and came to rest (in the form with the electron trapped). So that cell gives no settled energy at a charge of +1. Any figure for a trapped electron that failed has the first cell's binding, and is only rough. That leaves the list of stable charges and the levels (+2/+1) and (+1/0) unsettled.", "The level (+1/0) isn't given: a further electron may well be held like the one before it, but this method can't show how deeply. It isn't known whether the defect can turn negative.", "At a charge of +2, it has 4 O at 1.85 Å. At a charge of +1, with one unpaired electron and 79% of the atoms' spin on one Ni, it has 4 O at 1.95 Å. At a charge of +3, with one unpaired electron and 76% of the atoms' spin on one Ni, it has 4 O at 1.79 to 1.83 Å. At a charge of +4, with two unpaired electrons and 74% of the atoms' spin on one Ni and one O, it has 5 O at 1.83 Å.", "At a charge of +3 the defect can capture an electron from the conduction-band bottom, which frees 1.83 eV. The atoms then move, by 1.6 amu^½ Å in mass-weighted distance, and give 0.70 eV to phonons, so the emission peaks at 1.12 eV. Of that relaxation, 0.25 eV is the correction for the cell's size, mostly for the ions' polarisation beyond it. The motion and its forces are only those within the cell. By the forces that set off that motion, the phonons' mean energy is 67 meV, and so the Huang–Rhys factor is 11. That makes the band 0.51 eV wide at half its height in the cold, and 0.55 eV at 300 K. The two states' parabolas cross 0.45 eV up, which is the classical barrier to capture without light. Any error in HSE06's gap passes into these energies. Stiff modes rule the phonons' mean energy, so the Huang–Rhys factor is a lower bound. This isn't the light of a transition within Ni's own d or f shells, which wasn't calculated. In our tests in GaN, this method's emission peaks were 0.15 to 0.9 eV too low.", "Where Ni has a partly filled d or f shell, its levels are less sure, since r²SCAN misplaces such a shell. The spin isn't settled, since in the first supercell, with two unpaired electrons the charge of +2 lies only about 0.05 eV higher than with none. At a charge of 0 a state with two unpaired electrons lay lowest in PBEsol, but had some of its charge in a band. So the one that was kept, with no unpaired electrons, may be an excited state, and that charge more stable than it seems.", "These further numbers aren't settled. By r²SCAN's own states, at +4, +3, +2, +1 and 0, (+1/0) lies 0.36 eV inside the conduction band.", "These numbers aren't settled, and are only for information. The charges that came out stable are +4, +3, +2, +1 and 0. With the Fermi level at the valence-band top, the formation energy came out at −1.84 eV at a charge of +1 and 1.79 eV or less at 0. A bound isn't a run's energy, but that of the next charge with a weakly bound carrier added. Counted from the valence-band top, the runs put the level (+2/+1) at 2.94 eV.", "With the Fermi level less than 2.39 eV above the valence-band top its energy is below zero, so it would form until it had pushed the Fermi level back.", "No charge more positive than +4 was calculated, though it may reach one, so a level may be missing, and the formation energy too high. Only its likeliest places were calculated, so a lower one may have been missed. Only the nearest neighbours are listed, so longer bonds may be left out. In such a compound of Ti, HSE06's gap may be too wide as well as too narrow, and the levels' depths err with it. The edges' error also passes into the formation energies of charged states, and of those with a shallow or localised carrier."]}, "run_times": {"this_property": ["Our DFT code, r²SCAN single point, 8 runs: from 3 s (6 atoms, 147 k-points) to 36 s (72 atoms, 1 k-point) on 4 vCPUs, summing to 3.1 min.", "Our DFT code, HSE06 single point with band energies (6 atoms, 147 k-points, bands at 5 k-points): 23 s on 16 vCPUs (AMD EPYC).", "Our DFT code, r²SCAN single point with band energies, 2 runs (6 atoms, 243 k-points): 7 s (bands at 4 k-points) and 7 s (bands at 22 k-points) on 4 vCPUs.", "Our DFT code, r²SCAN DFPT Γ-point phonons, permittivity and Born charges with their ground state (6 atoms, 200 k-points, further k-points of its own for the field's response): 23 s on 4 vCPUs (Intel Xeon).", "pydefect, finite-size charge corrections, 41 runs: 2 to 4 s each on 4 vCPUs (AMD EPYC), summing to 93 s.", "Its runs, timed or not, include those on the perfect crystal, and any on an element, but not those behind its hull of competing phases."]}}